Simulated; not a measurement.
{"formula": "SrCuGe", "space_group": "Imm2", "property": "optical response and colour of a metal", "method": {"name": "r²SCAN", "program": "dft", "known_error": "In our tests on 21 metals, its reflectance near 633 nm missed the measured one by 4 percentage points in the median, but by 19 to 28 in copper, TiN and AuAl₂, and in an earlier test by 38 in VN."}, "notes": ["The spectrum is that of independent particles, without local fields or spin–orbit coupling. The free electrons' damping isn't calculated, but taken as 0.1 eV. The transitions between bands are smeared by 0.1 eV, and their lifetimes, which would smooth peaks and dips, are left out.", "A reflectance is a flat surface's at normal incidence, and the colour is that of its mirror reflection in daylight. They and ε are means over polarisations. The film is free-standing and has that mean ε, and the sunlight is AM1.5G. The sphere is far smaller than the wavelength, and a value for a range is a mean over photon energy.", "r²SCAN puts the filled d bands of Cu too high, so any transitions from them begin too low, in a true metal by some tenths of an eV.", "The lowest plasmon is taken as the first energy at which ε₁ rises through zero with an ε₂ under 2, or under 5 if that zero is sharp. The strongest peak of energy loss can lie far higher. Over 8 eV ε₁ often grazes zero, so the plasmon can be many eV wide, and another zero could have counted. Its energy hasn't been tested against measurement."], "caution": "The crystal's structure or ground state is in some doubt; see the notes after the results.", "structure": {"cell": {"a": 4.466, "b": 7.613, "c": 7.689}, "sites": [["Sr", "2a", 0, 0, 0], ["Sr", "2b", 0, 0.5, 0.064], ["Cu", "4d", 0, 0.2228, 0.3657], ["Ge", "4d", 0, 0.3005, 0.7007]], "relaxed_in": "r²SCAN", "starting_structure": "a calculated one from the Alexandria database"}, "values": {"unscreened_plasma_energy_of_free_electrons_eV": 2.99, "least_unscreened_plasma_energy_over_polarisations_eV": 2.57, "polarisation_of_plasmon_and_onset": "along b", "lowest_plasmon_eV": 12.93, "interband_onset_eV": null, "reflectance_percent": {"450 nm": 50, "550 nm": 47, "633 nm": 47, "650 nm": 48}, "permittivity_at_633_nm": {"ε1": 6.6, "ε2": 16}, "interband_ε2": {"0.5 eV": 17, "0.75 eV": 15, "1 eV": 8.7, "1.25 eV": 12, "1.5 eV": 13, "2 eV": 16, "3 eV": 12, "5 eV": 6.3}, "colour_CIELAB": {"L*": 75, "a*": -1, "b*": -3, "C*": 3}, "sunlight_absorbed_by_an_opaque_piece_percent": 54, "daylight_through_a_10_nm_film_percent": 25, "width_of_hyperbolic_range_eV": 0.0, "absorption_of_a_small_sphere_in_water_um2_per_um3": {"400 to 700 nm": 15, "700 to 1350 nm": 4.8}, "mean_interband_ε2_from_800_to_2500_nm": 13}, "ground_state": {"method": "r²SCAN", "program": "dft", "energy_above_hull_meV_per_atom": 70, "magnetic_order": "none"}, "notes_on_the_results": {"notes": ["The free electrons' plasma energy is 2.99 eV (2.8 along a, 3.5 along b and 2.6 along c). The plasmon is given for light polarised along b, where the crystal conducts best. That polarisation's ε₁ first rises through zero at 0.76 eV, but with an ε₂ of 10 that is too damped to count as a plasmon. The lowest zero that is sharp, or has little loss, is the plasmon at 12.93 eV.", "Up to 8 eV, the mean ε₂ of the transitions between bands has local peaks of 20 at 0.6 eV, 20 at 1.7 eV and 20 at 2.4 eV. For light polarised along b, the ε₂ of the transitions between bands is already over 1 at 0.3 eV, the lowest energy that is looked at, so no onset is given. A clear window, in which it stays under 1 just above the plasmon, is looked for only where the plasmon lies under 5 eV.", "At 633 nm, by axis, ε is 9.7 + 17i along a, −1.2 + 18i along b and 11 + 14i along c. Depending on the polarisation, it reflects 46% along a, 53% along b and 43% along c, a contrast of 11 points by the unrounded values.", "The absorption of a small sphere of it in water has no strong, clear peak between 0.5 and 5 eV, but rises to 83 μm² per μm³ by 5 eV. The sphere's plasmon needs ε₁ near −3.5 and a small ε₂.", "From 2.91 eV to 4.27 eV, ε₁ is negative for one polarisation and positive for another, and that is the widest of several such stretches. But to count as hyperbolic it has to be larger in size than ε₂ in both, and no such range is 0.05 eV wide. Within that stretch it comes nearest at 3.91 eV, where ε is 1.5 + 11i along a, −0.67 + 8.2i along b and −1.7 + 12i along c.", "The remaining notes are on the crystal's structure and ground state.", "Another structure of this formula, one built by analogy with a form of SrCuSi, in space group P6_3/mmc, lies 53 meV per atom below the crystal."]}, "run_times": {"this_property": ["r²SCAN single point with independent-particle optics (6 atoms, 500 k-points, 250-point k-mesh for the optics, 92 bands, k·p interpolation between the k-points): 2.0 min on 4 vCPUs (Intel Xeon)."]}}